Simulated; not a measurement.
{"formula": "Ca3Pd2Au", "space_group": "Cmmm", "property": "Bader charges", "method": {"name": "r²SCAN, with Bader's analysis of the density", "program": "our DFT code", "known_error": "In our tests on over 100 crystals, our DFT code's and VASP's mean charges of an element differed by 0.01 e in the median, and by about 0.3 e at most, in perchlorates, where our DFT code's match a calculation with all the electrons."}, "notes": ["A Bader charge is not an oxidation state: in a salt it's usually smaller, and in an alloy it also counts how the atoms share the space.", "Our own script averages the atoms' charges, and gives any maximum of the density on a bond between two like atoms of a non-metal or metalloid to those atoms.", "Electrons between the atoms, as in an electride, count as an atom's unless the density has a maximum there.", "The values leave out spin–orbit coupling."], "values": {"mean_charges_e": {"Ca": 1.35, "Pd": -1.36, "Au": -1.34}, "mean_basin_volumes_Å3": {"Ca": 13.6, "Pd": 30.2, "Au": 32.0}}, "structure": {"cell": {"a": 5.014, "b": 14.973, "c": 3.55}, "sites": [["Ca", "2a", 0, 0, 0], ["Ca", "4i", 0, 0.3299, 0], ["Pd", "4j", 0, 0.1666, 0.5], ["Au", "2c", 0.5, 0, 0.5]], "relaxed_in": "r²SCAN", "starting_structure": "a calculated one from the Alexandria database"}, "ground_state": {"method": "r²SCAN", "program": "our DFT code", "energy_above_hull_meV_per_atom": 23, "magnetic_order": "none"}, "run_times": {"this_property": ["Our DFT code, r²SCAN single point with Bader charges (6 atoms, 640 k-points): 19 s on 4 vCPUs (AMD EPYC)."]}}